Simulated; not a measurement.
{"formula": "BP", "space_group": "P6_3mc", "property": "point defect", "of": {"defect": "Be on B's site"}, "method": {"name": "DD-RSH-CAM supercell at one k-point, with the atoms held where r²SCAN left them after a search in PBEsol, and corrected for its size", "program": "VASP 6.6.1, with our DFT code for the band gap and the permittivities, and pydefect 0.10.1 for the correction", "known_error": "Four deep acceptors' levels were 0.4 to 1.2 eV deeper than measured."}, "notes": ["Charges from +1 to −1 were calculated, in a supercell of 72 atoms whose images lie 9.6 Å apart. There, at one mean-value k-point, away from Γ, VASP relaxed six defect structures with PBEsol, and then, with r²SCAN, the best at each charge that the defect held. A relaxation stops, often at its first step in the second functional, once it is predicted to gain under 4 meV more in the first or 8 meV in the second, and that gain is counted. One that runs out of steps may have up to 50 meV left. The size correction (after Kumagai and Oba) uses a static permittivity of 8.6 to 9.1 by axis.", "The remaining notes are on the crystal's structure and ground state.", "A real form can lie above another if it is made at high pressure or temperature. DFT can also misrank two forms, as r²SCAN puts rutile above anatase, and hcp Co above bcc.", "The gap in r²SCAN is typically 20 to 30% too narrow, by our tests."], "caution": "Some of these results are doubtful; see the notes after them.", "structure": {"cell": {"a": 3.191, "c": 5.295}, "sites": [["B", "2b", "1/3", "2/3", 0], ["P", "2b", "1/3", "2/3", 0.3742]], "relaxed_in": "r²SCAN", "starting_structure": "a calculated one from the Materials Project"}, "values": {}, "ground_state": {"method": "r²SCAN", "program": "our DFT code", "energy_above_hull_meV_per_atom": 14, "magnetic_order": "none"}, "notes_on_the_results": {"notes": ["VASP then ran DD-RSH-CAM on two of the defect's structures and on the perfect cell, with the atoms held. Those are the states that were stable in r²SCAN or might become so, and the hybrid hasn't tested any other charge. The valence-band top is the perfect cell's highest level, moved by r²SCAN's step from its k-point to the true top, and the gap of 1.7 eV is DD-RSH-CAM's by our DFT code. DD-RSH-CAM's share of exact exchange falls from 100% at short range to 12% at long range, which is the inverse of the crystal's electronic permittivity, and is half way between at 0.3 Å.", "Its levels in DD-RSH-CAM aren't settled, since at a charge of 0 a carrier has a wide orbital, which in so small a cell gains up to 0.2 eV too much by exchange with itself.", "Counting from the valence-band top, the study from r²SCAN's energies, in HSE06's gap of 1.7 eV, has (0/−1) shallow, about 0.077 eV from the valence-band top by a hydrogen-like model.", "These further numbers aren't settled. By DD-RSH-CAM's own states, at 0 and −1, (0/−1) lies 0.19 eV above the valence-band top. The energy of so spread a hole depends on the cell. At its one k-point, the perfect crystal's highest filled level lies 0.50 eV below the valence-band top, and the hole gains up to 0.22 eV by exchange with itself.", "The remaining notes are on the crystal's structure and ground state.", "The crystal lies 14 meV per atom above another structure of this formula, a measured one (COD 9008835) in space group F-43m."]}, "run_times": {"this_property": ["Our DFT code, r²SCAN DFPT permittivity and Born charges with their ground state (4 atoms, 405 k-points, further k-points of its own for the field's response): 6 s on 4 vCPUs (AMD EPYC 9R45).", "Our DFT code, RPA@r²SCAN dielectric matrix at one q-point with its ground state (4 atoms, 18 k-points, 419 empty bands, 150 eV screening cutoff): 3 s on 4 vCPUs (AMD EPYC).", "Our DFT code, DD-RSH-CAM single point (4 atoms, 405 k-points): 9 s on 16 vCPUs (AMD EPYC 7R43).", "Our DFT code, DD-RSH-CAM's screened stand-in single point with band energies (4 atoms, 405 k-points, bands at 1 k-point): 6 s on 16 vCPUs (AMD EPYC).", "Our DFT code, r²SCAN single point (4 atoms, 245 k-points): 3 s on 4 vCPUs (Intel Xeon 6975P-C).", "Our DFT code, HSE06 single point with band energies (4 atoms, 405 k-points, bands at 1 k-point): 20 s on 16 vCPUs (Intel Xeon).", "Our DFT code, r²SCAN single point with band energies (4 atoms, 486 k-points, bands at 4 k-points): 3 s on 4 vCPUs (Intel Xeon 6975P-C).", "Our DFT code, r²SCAN DFPT Γ-point phonons, permittivity and Born charges with their ground state (4 atoms, 405 k-points, further k-points of its own for the field's response): 23 s on 4 vCPUs (Intel Xeon).", "pydefect, finite-size charge corrections, 7 runs: 2 s each on 4 vCPUs, summing to 14 s.", "Its runs, timed or not, include those on the perfect crystal, and the semilocal search for the defect's structures."]}}